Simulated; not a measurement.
{"formula": "TeS", "space_group": "P2_12_12_1", "property": "lattice thermal conductivity", "of": {"temperature_K": 300}, "method": {"name": "the phonons' Boltzmann equation with three-phonon, four-phonon and isotope scattering, and wave-like tunnelling between branches, on forces from r²SCAN+rVV10", "program": "The DFT code, phono3py 4.13 and FourPhonon 1.3, with our own scripts for the force constants", "known_error": "Our test against measurement left out runs that failed such a check."}, "notes": ["Te and S are ordered here on sites with like surroundings, over which a real sample may mix them at random. The conductivity is the ordered model's. Scattering by disorder is left out, so the disordered alloy's may be several times lower, above all where it mixes unlike masses.", "An element's sites are numbered in the order in which the structure lists them.", "Wavevectors q are in the reciprocal axes of the conventional cell.", "The values leave out spin–orbit coupling.", "The remaining notes are on the crystal's structure and ground state.", "Without spin–orbit coupling, a narrow gap in r²SCAN+rVV10 of a compound of Sb, Te, Hg or Tl can be too wide as well as too narrow."], "caution": "Some of these results are doubtful; see the notes after them.", "structure": {"cell": {"a": 6.625, "b": 7.472, "c": 10.434}, "sites": [["Te", "4a", 0.2208, 0.0375, 0.3925], ["Te", "4a", 0.2554, 0.3637, 0.6928], ["S", "4a", 0.0764, 0.5583, 0.552], ["S", "4a", 0.1279, 0.0796, 0.6133]], "relaxed_in": "r²SCAN+rVV10", "starting_structure": "a calculated one from the Alexandria database"}, "values": {"conductivity_W_per_m_K": null}, "ground_state": {"method": "r²SCAN+rVV10", "program": "dft", "energy_above_hull_meV_per_atom": 95, "magnetic_order": "none"}, "notes_on_the_results": {"notes": ["The conductivity isn't settled, since much of the heat would pass by tunnelling between modes, which this method overestimates in a crystal of weakly bound layers, chains or molecules.", "The solution itself came to 0.46 W/(m K), as a mean over directions. That and the figures below may be far off, and count as no values. The force constants were fitted to the forces in 86 randomly displaced supercells, with Born charges found by perturbation theory with r²SCAN.", "By direction, the solution came to 0.61 W/(m K) along a, 0.31 along b and 0.46 along c. The lowest isn't settled, since much of it is tunnelling between modes, which this method overestimates across weakly bound layers or chains. The middle principal value, 0.46, may be too high, since 24% of it is tunnelling between modes, which this method overestimates across weakly bound chains or molecules.", "The heat capacity is 1.20 MJ/(m³ K). In displacements as large as classical thermal motion's, the cubic forces are 20% of the harmonic ones. The strongest bonds set that figure, which says little of a loosely held atom. Over all the modes, most of which carry little heat, the phonons' widths are on average 4.5% of their frequencies. Four-phonon collisions make 14% of the scattering of those that carry the heat.", "Half of the heat is carried by phonons below 21 cm⁻¹, and nine tenths below 233, in a spectrum that reaches 343 and whose widest gap runs from 167 to 221. Half is carried by free paths of over 5.3 nm, in modes that hold 1.8% of the heat capacity. Half is carried by phonons that are faster than 1.1 km/s, and half by those that live longer than 5.3 ps. These medians follow whichever modes still carry the heat, so more scattering can raise them.", "By frequency, in steps of 50 cm⁻¹ from zero, the shares of the heat are 74, 9, 4, 1, 7, 0 and 5%. By branch, counted from the lowest at each wavevector, the first 6 carry 21, 19, 19, 5, 4 and 2%, and the other 42 together 31%.", "These are the 8 modes with the largest shares of the heat on this mesh of 405 wavevectors, each with its number of equivalent wavevectors, its frequency, speed and lifetime, and their joint share: branch 3 at q = (1/9, 1/9, 0), ×4, 16 cm⁻¹, 2.4 km/s, 14 ps, 2.6%; branch 3 at q = (1/9, 0, 0), ×2, 14 cm⁻¹, 2.5 km/s, 18 ps, 2.2%; branch 3 at q = (0, 1/9, 0), ×2, 9 cm⁻¹, 1.7 km/s, 43 ps, 2.0%; branch 1 at q = (0, 0, 1/5), ×2, 6 cm⁻¹, 1.7 km/s, 27 ps, 1.9%; branch 1 at q = (1/9, 1/9, 0), ×4, 9 cm⁻¹, 1.4 km/s, 30 ps, 1.9%; branch 3 at q = (0, 0, 1/5), ×2, 14 cm⁻¹, 2.0 km/s, 19 ps, 1.8%; branch 1 at q = (0, 1/9, 0), ×2, 4 cm⁻¹, 1.3 km/s, 62 ps, 1.7%; branch 2 at q = (1/9, 1/9, 1/5), ×8, 14 cm⁻¹, 1.3 km/s, 15 ps, 1.6%. The modes nearest Γ also stand for the longer waves that the mesh misses, so their shares, and those of the lowest frequencies, depend on the mesh.", "It would be 16% higher without four-phonon scattering, 2% higher with one isotope of each element, and 1% lower by relaxation times, which treat every collision as resisting the flow. Tunnelling between modes gives 22% of it, or 0.10 W/(m K), which is left out of the shares of the heat above. Our own correction for the longest sound waves, which phono3py's mesh samples poorly, gives 9% of the conductivity. In grains of 100 nm, whose walls scatter every phonon, it is 0.41 W/(m K), or 89% as much. That includes 0.10 W/(m K) of tunnelling, which was calculated again with the walls' scattering added to the modes' widths. Of the heat in those grains, tunnelling aside, half is carried below 25 cm⁻¹ and nine tenths below 237, and the lowest three branches carry 53%. Tunnelling isn't calculated again for the mean values without four-phonon scattering and with one isotope of each element, but is held at 0.10 W/(m K).", "By the fitted force constants, the lowest optical mode at Γ is 28 cm⁻¹, moving the atoms mostly along a, with 79% of its kinetic energy on Te (45% on Te1 and 34% on Te2) and 21% on S (10% on S1 and 10% on S2); and the lowest mode of the waves that double the cell, at q = (0, 1/2, 1/2), is 13 cm⁻¹, with 79% of its kinetic energy on Te (40% on Te1 and 39% on Te2) and 21% on S (11% on S2 and 10% on S1). Under 40 cm⁻¹ the fit can be off by tens of cm⁻¹, and can hide a weak instability. A mode can be low because its atoms are heavy, so these shares needn't show which atom is held most loosely.", "At 300 K its phonons are strongly damped. Heat then also shifts their frequencies, which is left out, and can change the value by a third or more.", "A separate calculation of its harmonic spectrum, by frozen waves, found no imaginary mode at its own wavevectors.", "The remaining notes are on the crystal's structure and ground state.", "Another structure of this formula, one built by analogy with a form of TeSe, in space group P1, lies 56 meV per atom below the crystal."]}, "run_times": {"this_property": ["Drawing of randomly displaced supercells: 1 s on 4 vCPUs (AMD EPYC).", "r²SCAN+rVV10 single point, 90 runs: from 9 s (64 atoms, 3 k-points) to 43 s (80 atoms, 9 k-points) on 16 vCPUs, summing to 28 min.", "r²SCAN DFPT permittivity and Born charges with their ground state (16 atoms, 48 k-points, further k-points of its own for the field's response): 51 s on 16 vCPUs (AMD EPYC).", "phono3py and FourPhonon, phonon Boltzmann transport with three-phonon scattering and randomly sampled four-phonon processes, after a fit of force constants to given forces (16 atoms, 405 three-phonon q-points): 5.2 min on 16 vCPUs (Intel Xeon).", "Together these used 9.2 vCPU-hours."]}}